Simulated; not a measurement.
{"formula": "NiRuP", "space_group": "P4/nmm", "property": "relaxed structure and formation energy", "method": {"name": "r²SCAN", "program": "dft", "known_error": "On compounds other than oxides and halides in our tests, it missed measured formation enthalpies by 0.06 eV per atom and volumes by 1.6% on average. Its competing phases and elements may have used any of our builds. Put on one zero, their energies agreed within 0.13 meV per atom in nine of ten, but about one magnetic run in fifty ended in another state."}, "notes": ["A learned potential took the relaxation's first steps, and DFT finished it. No distortion of lower symmetry was looked for, except any that an order of spins or orbitals brings, so the crystal may be unstable against one.", "The hull is built from a list of measured and predicted phases of these elements, in the same method. Most of those were relaxed by a learned potential and then loosely by DFT, which in a few left the potential's cell as it was.", "In our tests the cohesive energies of 22 transition metals missed by 0.4 eV per atom on average, and a compound carries its elements' errors in proportion.", "The states at the Fermi level are averaged over about 0.1 eV.", "A label such as P1 counts that element's sites, in the structure's order.", "The formation energy is relative to ferromagnetic fcc Ni, hcp Ru and black P (measured enthalpies usually start from red P or else from white P, which lies higher)."], "values": {"formation_energy_eV_per_atom": -0.586, "energy_above_hull_meV_per_atom": 8, "cohesive_energy_eV_per_atom": 5.36, "band_gap_eV": 0.0, "states_at_fermi_level_per_eV_per_atom": 0.41, "unenhanced_sommerfeld_coefficient_mJ_per_K2_per_mol_of_atoms": 0.97, "density_g_per_cm3": 8.25, "volume_Å3_per_atom": 12.79, "magnetic_order": "none", "dimensions_of_bonding": 3, "is_polar": false, "nearest_neighbours_Å": {"Ru–P": 2.27, "Ni–P": 2.3}, "neighbours": {"Ni": "4 P (1 at 2.30, 2 at 2.35 and 1 at 2.37 Å), 2 Ni at 2.56 Å and 4 Ru (1 at 2.66 and 3 at 2.68 Å) [NiP₄ tetrahedron, angles 107 to 113°]", "Ru": "4 P (1 at 2.27, 2 at 2.29 and 1 at 2.36 Å), 4 Ni (1 at 2.66 and 3 at 2.68 Å) and 2 Ru at 2.83 Å [RuP₄ tetrahedron, angles 105 to 112°]", "P1": "4 Ru at 2.27 Å and 4 Ni at 2.37 Å [PRu₄Ni₄ cube]", "P2": "4 Ni at 2.30 Å and 4 Ru at 2.36 Å [PNi₄Ru₄ cube]", "P3": "4 Ru at 2.29 Å and 4 Ni at 2.35 Å [PRu₄Ni₄ cube]"}, "lowest_mixture_of_other_formulas": [{"formula": "NiRu4P3", "space_group": "P6_3mc", "share_of_atoms": 0.667, "formation_energy_eV_per_atom": -0.559, "structure_is_from": "OQMD"}, {"formula": "Ni3P", "space_group": "I-4", "share_of_atoms": 0.333, "formation_energy_eV_per_atom": -0.438, "structure_is_from": "the Materials Project"}], "energy_above_that_mixture_meV_per_atom": -68}, "structure": {"origin_choice": 2, "cell": {"a": 7.59, "c": 5.329}, "sites": [["Ni", "8i", 0.25, 0.0119, 0.2413], ["Ru", "8i", 0.25, 0.5133, 0.7399], ["P", "2a", 0.75, 0.25, 0], ["P", "2c", 0.25, 0.25, 0.9741], ["P", "4e", 0, 0, 0.5]], "relaxed_in": "r²SCAN", "before_relaxation": {"source": "a calculated one from the Open Quantum Materials Database", "space_group": "P4/nmm", "origin_choice": 2, "cell": {"a": 7.65, "c": 5.367}, "sites": [["Ni", "8i", 0.25, 0.0115, 0.2409], ["Ru", "8i", 0.25, 0.5131, 0.7398], ["P", "2a", 0.75, 0.25, 0], ["P", "2c", 0.25, 0.25, 0.9746], ["P", "4e", 0, 0, 0.5]]}}, "notes_on_the_results": {"notes": ["Through its 4 P, Ni shares edges with 2 Ni and 4 Ru, and corners with 8 Ni (Ni–P–Ni 104 to 180°) and 8 Ru. Through its 4 P, Ru shares edges with 4 Ni and 2 Ru, and corners with 8 Ni and 8 Ru (Ru–P–Ru 104 to 180°).", "The crystal lies 8 meV per atom above another structure of this formula, one from Alexandria in space group F-43m. That structure has a formation energy of −0.594 eV per atom and 12.7 Å³ per atom, and is listed with 3 atoms in its primitive cell. On its own mesh of k-points, that structure's gap is zero in r²SCAN.", "No lower state came from starting with parallel or opposed spins."]}, "run_times": {"relaxation_and_ground_state": ["The learned potential PET-OMat, first guess at the structure, which DFT may not use (24 atoms): 17 s on 4 vCPUs (AMD EPYC).", "r²SCAN single point, 3 runs (24 atoms): from 21 s (128 k-points, light settings) to 43 s (45 k-points, spin-polarised) on 4 vCPUs (Intel Xeon), summing to 1.7 min.", "r²SCAN single point, 10 runs: from 16 s (24 atoms, 300 k-points) to 72 s (48 atoms, 64 k-points, spin-polarised, light settings) on 16 vCPUs (Intel Xeon), summing to 5.9 min.", "r²SCAN relaxation (24 atoms, 175 k-points, 5 steps): 16 s on 16 vCPUs (Intel Xeon).", "r²SCAN single point with band energies (24 atoms, 144 k-points, bands at 93 k-points): 55 s on 16 vCPUs (Intel Xeon).", "Together these used 2.0 vCPU-hours."]}}